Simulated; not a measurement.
{"material": "β-Ga₂O₃/β-AlIn₀.₅Ga₀.₅O₃ on β-AlIn₀.₅Ga₀.₅O₃(−201)", "family": "junctions of β-Ga₂O₃'s alloys", "design": {"substrate": "beta-AlIn0.5Ga0.5O3", "face": "-201", "first": "beta-Ga2O3", "second": "beta-AlIn0.5Ga0.5O3"}, "junction": "β-Ga₂O₃/β-AlIn₀.₅Ga₀.₅O₃ on β-AlIn₀.₅Ga₀.₅O₃(−201)", "structure": "β-gallia", "substrate": "β-AlIn₀.₅Ga₀.₅O₃", "face": "(−201)", "method": {"program": "dft", "version": "0.2.0 for most permittivities and relaxations of superlattices", "settings": "PAW at 520 eV. Each layer is relaxed in r²SCAN as a strained bulk crystal. Its band edges are those of a dielectric-dependent hybrid, which is PBE0 with its share of exact exchange set once to the inverse of the layer's electronic permittivity in r²SCAN. r²SCAN adds the shifts from a finer k-mesh and from spin–orbit coupling. The potentials at the atoms of an r²SCAN superlattice line up the two layers, whose middles are held while the interfaces relax, and the barriers are the mean of its two interfaces'."}, "check_against_measurements": {"summary": "The barrier for electrons was compared with 10 measured junctions of β-(Al,Ga)₂O₃ on β-Ga₂O₃ (Bhuiyan et al., 2020, 2021 and 2023; Wakabayashi et al., 2018), each a valence offset from photoemission plus measured gaps, with up to 52% Al, which was rounded to eighths. Its mean error was 0.07 eV in a value and 0.12 eV in a change between two junctions, but nine of the ten come from one laboratory and are uncertain by 0.15 to 0.2 eV, and four are on (100), which isn't offered here since its calculated value depends by up to 0.2 eV on where the alloy's cell is cut. The barrier for holes, on which the type of alignment rests, failed its check, and the face's effect, alloys with In or more Al, other substrates and the gaps are unchecked.", "properties": {"barrier for electrons": {"bar": "met", "least_change_taken_as_resolved": "0.2 eV"}}, "failed": {"barrier for holes": "an error in a change of 0.133 eV, against a bar of 0.06 and 0.125 for predicting no change"}}, "warnings": "An alloy is one small ordered cell, the interfaces are undoped, and the atoms don't vibrate. Whether a layer could be grown, or would relax its strain, separate or take another structure, is untested.", "definitions": "The barrier for electrons is the second layer's conduction edge less the first's, and that for holes is the first's valence edge less the second's. Of the four methods, the last is the result, and the only one that the check against measurements speaks of. The substrate only sets the lattice in the plane. Strain is positive under tension, against a lattice that in an alloy is interpolated linearly between calculated ones.", "barriers_from_the_first_layer_into_the_second_eV": {"r²SCAN": {"electrons": 0.404, "holes": -0.349}, "HSE06": {"electrons": 0.316, "holes": -0.331}, "dielectric-dependent hybrid": {"electrons": 0.407, "holes": -0.137}, "that hybrid with spin–orbit coupling": {"electrons": 0.408, "holes": -0.136}}, "calculated_alignment": "staggered (type II)", "layers": [{"material": "β-Ga₂O₃", "is_an_ordered_model_of_an_alloy": false, "strains_along_the_cell_vectors_in_the_plane_percent": [1.65, 0.95], "principal_strains_in_the_plane_percent": [0.95, 1.65], "strain_along_the_growth_percent": -1.04, "mean_bonds_A": {"Ga–O": 2.01, "Ga–O in tetrahedra": 1.851}, "electronic_permittivity_r2scan": 3.8, "share_of_exact_exchange": 0.263, "orbitals_of_the_edges_r2scan": {"valence": {"O 2p": 0.985, "Ga 3d": 0.011}, "conduction": {"O 2s": 0.315, "O 2p": 0.01, "Ga 4s": 0.666, "Ga 4p": 0.009}}, "gap_eV": {"r²SCAN": 2.871, "HSE06": 4.016, "dielectric-dependent hybrid": 4.868, "that hybrid with spin–orbit coupling": 4.869}, "structure_before_relaxing_A": {"symbols": ["O", "O", "O", "O", "O", "O", "O", "O", "O", "O", "O", "O", "Ga", "Ga", "Ga", "Ga", "Ga", "Ga", "Ga", "Ga"], "cell": [[14.979664, 0.0, 0.0], [0.0, 3.068, 0.0], [3.400155, 0.0, 4.654476]], "positions": [[3.329315, 0.0, 1.010021], [10.819147, 1.534, 1.010021], [13.256053, 0.0, 1.023985], [5.766221, 1.534, 1.023985], [8.330954, 0.0, 1.233436], [15.820786, 1.534, 1.233436], [10.048864, 0.0, 3.42104], [2.559032, 1.534, 3.42104], [5.123765, 0.0, 3.630492], [12.613597, 1.534, 3.630492], [15.050503, 0.0, 3.644455], [7.560671, 1.534, 3.644455], [5.113487, 0.0, 0.027927], [12.603318, 1.534, 0.027927], [13.266332, 0.0, 4.62655], [5.7765, 1.534, 4.62655], [14.940554, 0.0, 1.791973], [7.450722, 1.534, 1.791973], [3.439265, 0.0, 2.862503], [10.929097, 1.534, 2.862503]]}, "structure_after_relaxing_A": {"symbols": ["O", "O", "O", "O", "O", "O", "O", "O", "O", "O", "O", "O", "Ga", "Ga", "Ga", "Ga", "Ga", "Ga", "Ga", "Ga"], "cell": [[14.979664, 0.0, 0.0], [0.0, 3.068, 0.0], [3.463135, 0.0, 4.64174]], "positions": [[3.358574, -0.0, 1.010619], [10.848406, 1.534, 1.010619], [13.294689, -0.0, 1.004916], [5.804858, 1.534, 1.004916], [8.350883, -0.0, 1.218368], [15.840715, 1.534, 1.218368], [10.091916, -0.0, 3.423372], [2.602084, 1.534, 3.423372], [5.14811, 0.0, 3.636825], [12.637942, 1.534, 3.636825], [15.084225, -0.0, 3.631121], [7.594393, 1.534, 3.631121], [5.114755, -0.0, 0.016425], [12.604587, 1.534, 0.016425], [13.328044, -0.0, 4.625316], [5.838212, 1.534, 4.625316], [14.971651, -0.0, 1.763555], [7.481819, 1.534, 1.763555], [3.471148, 0.0, 2.878185], [10.96098, 1.534, 2.878185]]}}, {"material": "β-AlIn₀.₅Ga₀.₅O₃", "is_an_ordered_model_of_an_alloy": true, "strains_along_the_cell_vectors_in_the_plane_percent": [0.0, 0.0], "principal_strains_in_the_plane_percent": [0.0, 0.0], "strain_along_the_growth_percent": 0.2, "mean_bonds_A": {"In–O": 2.136, "Al–O": 1.977, "Al–O in tetrahedra": 1.792, "Ga–O in tetrahedra": 1.834}, "electronic_permittivity_r2scan": 3.44, "share_of_exact_exchange": 0.291, "orbitals_of_the_edges_r2scan": {"valence": {"O 2p": 0.969, "Al 3p": 0.018}, "conduction": {"O 2s": 0.265, "O 2p": 0.129, "In 5s": 0.237, "In 5p": 0.021, "Al 3s": 0.104, "Al 3p": 0.01, "Ga 4s": 0.231}}, "gap_eV": {"r²SCAN": 2.926, "HSE06": 4.001, "dielectric-dependent hybrid": 5.139, "that hybrid with spin–orbit coupling": 5.141}, "structure_before_relaxing_A": {"symbols": ["O", "O", "O", "O", "O", "O", "O", "O", "O", "O", "O", "O", "In", "Al", "In", "Al", "Al", "Ga", "Al", "Ga"], "cell": [[14.979664, 0.0, 0.0], [0.0, 3.068, 0.0], [3.441288, 0.0, 4.692366]], "positions": [[3.338241, 0.0, 1.018243], [10.828073, 1.534, 1.018243], [13.265103, 0.0, 1.032321], [5.775271, 1.534, 1.032321], [8.341855, 0.0, 1.243477], [15.831686, 1.534, 1.243477], [10.079097, 0.0, 3.448889], [2.589265, 1.534, 3.448889], [5.155849, 0.0, 3.660045], [12.645681, 1.534, 3.660045], [15.08271, 0.0, 3.674123], [7.592879, 1.534, 3.674123], [5.113733, 0.0, 0.028154], [12.603565, 1.534, 0.028154], [13.307218, 0.0, 4.664212], [5.817386, 1.534, 4.664212], [14.95639, 0.0, 1.806561], [7.466558, 1.534, 1.806561], [3.464562, 0.0, 2.885805], [10.954394, 1.534, 2.885805]]}, "structure_after_relaxing_A": {"symbols": ["O", "O", "O", "O", "O", "O", "O", "O", "O", "O", "O", "O", "In", "Al", "In", "Al", "Al", "Ga", "Al", "Ga"], "cell": [[14.979664, 0.0, 0.0], [0.0, 3.068, 0.0], [3.46712, 0.0, 4.701822]], "positions": [[3.122833, -0.0, 1.126587], [11.129963, 1.534, 0.996058], [13.47308, 0.0, 0.896803], [5.738081, 1.534, 1.187698], [8.282079, -0.0, 1.329178], [15.773069, 1.534, 1.268121], [10.164705, 0.0, 3.372644], [2.673715, 1.534, 3.433701], [4.973703, -0.0, 3.805019], [12.708703, 1.534, 3.514124], [15.323951, 0.0, 3.575235], [7.316821, 1.534, 3.705764], [4.995197, -0.0, 0.012228], [12.808947, 1.534, -0.041365], [13.451586, 0.0, 4.689594], [5.637837, 1.534, 4.743187], [15.036113, -0.0, 1.775245], [7.403753, 1.534, 1.857806], [3.410671, 0.0, 2.926577], [11.04303, 1.534, 2.844016]]}}], "superlattice": {"thicknesses_A": {"β-AlIn₀.₅Ga₀.₅O₃": 14.1, "β-Ga₂O₃": 13.9}, "atoms_held": [1, 4, 7, 10, 13, 16, 19, 22, 25, 28, 31, 34, 37, 40, 43, 46, 49, 52, 55, 58, 61, 64, 67, 70, 73, 76, 79, 82, 85, 88, 91, 94, 97, 100, 103, 106, 109, 112, 115, 118], "structure_before_relaxing_A": {"symbols": ["O", "O", "O", "O", "O", "O", "O", "O", "O", "O", "O", "O", "O", "O", "O", "O", "O", "O", "O", "O", "O", "O", "O", "O", "O", "O", "O", "O", "O", "O", "O", "O", "O", "O", "O", "O", "In", "In", "In", "Al", "Al", "Al", "In", "In", "In", "Al", "Al", "Al", "Al", "Al", "Al", "Ga", "Ga", "Ga", "Al", "Al", "Al", "Ga", "Ga", "Ga", "O", "O", "O", "O", "O", "O", "O", "O", "O", "O", "O", "O", "O", "O", "O", "O", "O", "O", "O", "O", "O", "O", "O", "O", "O", "O", "O", "O", "O", "O", "O", "O", "O", "O", "O", "O", "Ga", "Ga", "Ga", "Ga", "Ga", "Ga", "Ga", "Ga", "Ga", "Ga", "Ga", "Ga", "Ga", "Ga", "Ga", "Ga", "Ga", "Ga", "Ga", "Ga", "Ga", "Ga", "Ga", "Ga"], "cell": [[14.979664, 0.0, 0.0], [0.0, 3.068, 0.0], [5.811101, 0.0, 28.030686]], "positions": [[3.122833, 0.0, 1.126587], [6.589953, 0.0, 5.828409], [10.057073, 0.0, 10.530231], [11.129963, 1.534, 0.996058], [14.597083, 1.534, 5.69788], [3.084539, 1.534, 10.399702], [13.47308, 0.0, 0.896803], [1.960536, 0.0, 5.598625], [5.427656, 0.0, 10.300447], [5.738081, 1.534, 1.187698], [9.205201, 1.534, 5.88952], [12.672321, 1.534, 10.591342], [8.282079, 0.0, 1.329178], [11.749199, 0.0, 6.031], [15.216319, 0.0, 10.732822], [0.793405, 1.534, 1.268121], [4.260525, 1.534, 5.969943], [7.727645, 1.534, 10.671765], [10.164705, 0.0, 3.372644], [13.631825, 0.0, 8.074466], [17.098945, 0.0, 12.776288], [2.673715, 1.534, 3.433701], [6.140835, 1.534, 8.135523], [9.607955, 1.534, 12.837345], [4.973703, 0.0, 3.805019], [8.440823, 0.0, 8.506841], [11.907943, 0.0, 13.208663], [12.708703, 1.534, 3.514124], [16.175823, 1.534, 8.215946], [4.663279, 1.534, 12.917768], [15.323951, 0.0, 3.575235], [3.811407, 0.0, 8.277057], [7.278527, 0.0, 12.978879], [7.316821, 1.534, 3.705764], [10.783941, 1.534, 8.407586], [14.251061, 1.534, 13.109408], [4.995197, 0.0, 0.012228], [8.462317, 0.0, 4.71405], [11.929437, 0.0, 9.415872], [18.620048, 1.534, 27.989321], [1.296403, 1.534, 4.660457], [4.763523, 1.534, 9.362279], [13.451586, 0.0, 4.689594], [16.918706, 0.0, 9.391416], [5.406162, 0.0, 14.093238], [5.637837, 1.534, 4.743187], [9.104957, 1.534, 9.445009], [12.572077, 1.534, 14.146831], [15.036113, 0.0, 1.775245], [3.523569, 0.0, 6.477067], [6.990689, 0.0, 11.178889], [7.403753, 1.534, 1.857806], [10.870873, 1.534, 6.559628], [14.337993, 1.534, 11.26145], [3.410671, 0.0, 2.926577], [6.877791, 0.0, 7.628399], [10.344911, 0.0, 12.330221], [11.04303, 1.534, 2.844016], [14.51015, 1.534, 7.545838], [2.997606, 1.534, 12.24766], [13.759934, 0.0, 15.116085], [17.223069, 0.0, 19.757825], [5.70654, 0.0, 24.399565], [6.270102, 1.534, 15.116085], [9.733237, 1.534, 19.757825], [13.196372, 1.534, 24.399565], [8.716385, 0.0, 15.110382], [12.17952, 0.0, 19.752122], [15.642655, 0.0, 24.393862], [16.206218, 1.534, 15.110382], [4.689689, 1.534, 19.752122], [8.152824, 1.534, 24.393862], [3.772579, 0.0, 15.323834], [7.235714, 0.0, 19.965574], [10.698849, 0.0, 24.607314], [11.262411, 1.534, 15.323834], [14.725546, 1.534, 19.965574], [18.188681, 1.534, 24.607314], [5.513612, 0.0, 17.528838], [8.976747, 0.0, 22.170578], [12.439882, 0.0, 26.812318], [13.003444, 1.534, 17.528838], [16.466579, 1.534, 22.170578], [19.929714, 1.534, 26.812318], [15.54947, 0.0, 17.742291], [19.012605, 0.0, 22.384031], [7.496076, 0.0, 27.025771], [8.059638, 1.534, 17.742291], [11.522773, 1.534, 22.384031], [14.985908, 1.534, 27.025771], [10.505921, 0.0, 17.736587], [13.969056, 0.0, 22.378327], [17.432191, 0.0, 27.020067], [17.995753, 1.534, 17.736587], [6.479224, 1.534, 22.378327], [9.942359, 1.534, 27.020067], [15.516115, 0.0, 14.121891], [3.999586, 0.0, 18.763631], [7.462721, 0.0, 23.405371], [8.026283, 1.534, 14.121891], [11.489418, 1.534, 18.763631], [14.952553, 1.534, 23.405371], [8.74974, 0.0, 18.730782], [12.212875, 0.0, 23.372522], [15.67601, 0.0, 28.014262], [16.239572, 1.534, 18.730782], [19.702707, 1.534, 23.372522], [8.186178, 1.534, 28.014262], [10.393347, 0.0, 15.869021], [13.856482, 0.0, 20.510761], [17.319617, 0.0, 25.152501], [17.883179, 1.534, 15.869021], [6.36665, 1.534, 20.510761], [9.829785, 1.534, 25.152501], [13.872508, 0.0, 16.983651], [17.335643, 0.0, 21.625391], [5.819114, 0.0, 26.267131], [6.382676, 1.534, 16.983651], [9.845811, 1.534, 21.625391], [13.308946, 1.534, 26.267131]]}, "structure_after_relaxing_A": {"symbols": ["O", "O", "O", "O", "O", "O", "O", "O", "O", "O", "O", "O", "O", "O", "O", "O", "O", "O", "O", "O", "O", "O", "O", "O", "O", "O", "O", "O", "O", "O", "O", "O", "O", "O", "O", "O", "In", "In", "In", "Al", "Al", "Al", "In", "In", "In", "Al", "Al", "Al", "Al", "Al", "Al", "Ga", "Ga", "Ga", "Al", "Al", "Al", "Ga", "Ga", "Ga", "O", "O", "O", "O", "O", "O", "O", "O", "O", "O", "O", "O", "O", "O", "O", "O", "O", "O", "O", "O", "O", "O", "O", "O", "O", "O", "O", "O", "O", "O", "O", "O", "O", "O", "O", "O", "Ga", "Ga", "Ga", "Ga", "Ga", "Ga", "Ga", "Ga", "Ga", "Ga", "Ga", "Ga", "Ga", "Ga", "Ga", "Ga", "Ga", "Ga", "Ga", "Ga", "Ga", "Ga", "Ga", "Ga"], "cell": [[14.979664, 0.0, 0.0], [0.0, 3.068, 0.0], [5.811101, 0.0, 28.030686]], "positions": [[3.21702, 0.0, 1.158924], [6.589953, 0.0, 5.828409], [10.060313, 0.0, 10.517243], [10.979686, 1.534, 0.980274], [14.597083, 1.534, 5.69788], [3.050852, 1.534, 10.439291], [13.387725, -0.0, 0.967868], [1.960536, 0.0, 5.598625], [5.412886, 0.0, 10.284062], [5.859181, 1.534, 1.176622], [9.205201, 1.534, 5.88952], [12.680912, 1.534, 10.611766], [8.456004, 0.0, 1.284066], [11.749199, 0.0, 6.031], [15.195924, 0.0, 10.679727], [0.732602, 1.534, 1.285678], [4.260525, 1.534, 5.969943], [7.725384, 1.534, 10.673511], [10.1851, -0.0, 3.42574], [13.631825, 0.0, 8.074466], [16.92502, -0.0, 12.8214], [2.675976, 1.534, 3.431955], [6.140835, 1.534, 8.135523], [9.668758, 1.534, 12.819788], [4.988474, -0.0, 3.821404], [8.440823, 0.0, 8.506841], [11.993299, 0.0, 13.137598], [12.700112, 1.534, 3.493701], [16.175823, 1.534, 8.215946], [4.542179, 1.534, 12.928845], [15.320711, -0.0, 3.588223], [3.811407, 0.0, 8.277057], [7.184339, -0.0, 12.946543], [7.350508, 1.534, 3.666175], [10.783941, 1.534, 8.407586], [14.401338, 1.534, 13.125192], [5.092165, 0.0, 0.006852], [8.462317, 0.0, 4.71405], [11.947132, 0.0, 9.416913], [18.502244, 1.534, 28.083343], [1.296403, 1.534, 4.660457], [4.745563, 1.534, 9.362045], [13.433891, -0.0, 4.688553], [16.918706, 0.0, 9.391416], [5.309195, -0.0, 14.098615], [5.655797, 1.534, 4.743421], [9.104957, 1.534, 9.445009], [12.689881, 1.534, 14.052809], [14.976986, -0.0, 1.807525], [3.523569, 0.0, 6.477067], [6.967797, 0.0, 11.142702], [7.548953, 1.534, 1.804313], [10.870873, 1.534, 6.559628], [14.366702, 1.534, 11.272217], [3.433563, -0.0, 2.962764], [6.877791, 0.0, 7.628399], [10.404038, 0.0, 12.297941], [11.014322, 1.534, 2.83325], [14.51015, 1.534, 7.545838], [2.852407, 1.534, 12.301154], [13.654691, -0.0, 15.083466], [17.223069, 0.0, 19.757825], [5.698977, -0.0, 24.41014], [6.426777, 1.534, 15.146263], [9.733237, 1.534, 19.757825], [13.2149, 1.534, 24.37129], [8.804978, 0.0, 15.027683], [12.17952, 0.0, 19.752122], [15.647539, -0.0, 24.418105], [16.0886, 1.534, 15.097055], [4.689688, 1.534, 19.752122], [8.133832, 1.534, 24.377701], [3.592461, -0.0, 15.365467], [7.235714, 0.0, 19.965574], [10.706787, -0.0, 24.638376], [11.321154, 1.534, 15.317632], [14.725546, 1.534, 19.965574], [18.179429, 1.534, 24.59502], [5.505674, 0.0, 17.497776], [8.976747, 0.0, 22.170578], [12.62, 0.0, 26.770685], [13.012696, 1.534, 17.541132], [16.466579, 1.534, 22.170578], [19.870971, 1.534, 26.81852], [15.544586, 0.0, 17.718047], [19.012605, 0.0, 22.384031], [7.407483, -0.0, 27.108469], [8.078629, 1.534, 17.758451], [11.522772, 1.534, 22.384031], [15.103524, 1.534, 27.039097], [10.513484, 0.0, 17.726013], [13.969056, 0.0, 22.378327], [17.537434, 0.0, 27.052687], [17.977225, 1.534, 17.764863], [6.479224, 1.534, 22.378327], [9.785684, 1.534, 26.989889], [15.404363, -0.0, 14.115744], [3.999586, 0.0, 18.763631], [7.44415, -0.0, 23.400468], [8.150516, 1.534, 14.014889], [11.489418, 1.534, 18.763631], [14.967047, 1.534, 23.399543], [8.768311, 0.0, 18.735684], [12.212875, 0.0, 23.372522], [15.787762, 0.0, 28.020408], [16.225078, 1.534, 18.736609], [19.702707, 1.534, 23.372522], [8.061945, 1.534, 28.121264], [10.447145, 0.0, 15.845938], [13.856482, 0.0, 20.510761], [17.337746, -0.0, 25.190173], [17.729996, 1.534, 15.918404], [6.36665, 1.534, 20.510761], [9.797988, 1.534, 25.129185], [13.854379, 0.0, 16.945979], [17.335643, 0.0, 21.625391], [5.765316, -0.0, 26.290215], [6.414473, 1.534, 17.006967], [9.845811, 1.534, 21.625391], [13.462129, 1.534, 26.217748]]}}, "run_times": ["r²SCAN relaxation of a strained layer in the DFT code, 2 runs (20 atoms): 29 to 43 s each on 16 vCPUs (AMD EPYC, Intel Xeon).", "r²SCAN bands and permittivity of a strained layer in the DFT code, 2 runs (20 atoms): 56 to 99 s each on 16 vCPUs (AMD EPYC, Intel Xeon).", "r²SCAN, HSE06, dielectric-dependent hybrid and spin–orbit levels of a strained layer in the DFT code, 2 runs (20 atoms): 61 to 142 s each on 16 vCPUs (Intel Xeon).", "r²SCAN relaxation of the superlattice (120 atoms): 63 s on 16 vCPUs (AMD EPYC)."]}